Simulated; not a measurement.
{"formula": "Zr3Pd4As4", "space_group": "Pm", "property": "Seebeck coefficient against doping and temperature", "of": {"carriers": "electrons"}, "method": {"name": "Boltzmann equation at a constant relaxation time, on r²SCAN's bands with spin–orbit coupling", "program": "The DFT code and BoltzTraP2 26.3.1", "known_error": "In our tests on six undoped semimetals at 300 K, it had the wrong sign in four, and missed the measured coefficients by 9 to 177 μV/K. In later tests with the DFT code on ScAs and WSi₂, whose bands overlap by over 1 eV, it had the right signs, and missed their small coefficients by up to 7 μV/K. Our only test on a doped crystal whose bands overlap by over 0.1 eV in r²SCAN was Cu₃SbSe₄, which is really a semiconductor, and there it missed measured coefficients by up to 340 μV/K."}, "notes": ["BoltzTraP2 interpolated the bands from 738 k-points that symmetry leaves distinct, and misses further points near the edges by about 1 meV.", "Each mass is that of one parabolic band with as many electrons and the same conductivity or Seebeck coefficient. Those are of the electrons alone, and count the undoped crystal's own among them.", "The values without an axis are for grains of all orientations side by side. In so low a symmetry the axes are the conductivity's principal ones, which are found anew at each doping and temperature.", "While one sign of carrier conducts, the coefficient depends on how the relaxation time changes with energy, and not on its length. The second set of values has scattering in proportion to the density of states, which in doped crystals missed measurements by more, nearly always falling short, and sometimes had the wrong sign. Among undoped semimetals it had the measured sign in CoSi, NbP, NbAs, TaAs and ScAs, but on r²SCAN's bands not in Fe₂VAl.", "Doping only moves the Fermi level in the static crystal's bands, which is crude at 10²¹ per cm³. Phonon drag and polarons are left out, and whether the crystal can be so doped or so heated isn't calculated."], "caution": "Some of these results are doubtful; see the notes after them.", "values": {"net_doping_per_cm3": [1e+18, 1e+19, 1e+20, 1e+21], "seebeck_coefficient_microvolt_per_K": {"300 K": [-3, -3, -6, -16], "600 K": [2, 1, -3, -29], "900 K": [6, 5, 1, -28]}, "seebeck_coefficient_with_scattering_by_density_of_states_microvolt_per_K": {"300 K": [2, 2, 3, 8], "600 K": [8, 9, 9, 19], "900 K": [16, 16, 17, 26]}, "seebeck_coefficient_by_axis_microvolt_per_K": {"best conducting": {"300 K": [-7, -8, -13, -19], "600 K": [-7, -8, -14, -35], "900 K": [-7, -7, -13, -40]}, "second": {"300 K": [3, 3, 2, -14], "600 K": [16, 15, 11, -22], "900 K": [29, 29, 24, -13]}, "third": {"300 K": [-7, -7, -6, -13], "600 K": [-7, -7, -7, -26], "900 K": [-14, -14, -14, -30]}}, "conductivity_over_relaxation_time_1e18_per_ohm_m_s": {"300 K": [22, 22, 22, 27], "600 K": [24, 24, 24, 28], "900 K": [26, 26, 26, 28]}, "conductivity_over_relaxation_time_by_axis_1e18_per_ohm_m_s": {"best conducting": {"300 K": [27, 27, 27, 39], "600 K": [29, 29, 29, 38], "900 K": [31, 31, 31, 37]}, "second": {"300 K": [25, 25, 25, 27], "600 K": [27, 27, 26, 28], "900 K": [30, 30, 30, 30]}, "third": {"300 K": [14, 14, 14, 15], "600 K": [15, 15, 15, 17], "900 K": [17, 17, 17, 18]}}, "undoped_seebeck_coefficient_microvolt_per_K": {"300 K": -3, "600 K": 2, "900 K": 6}, "undoped_seebeck_coefficient_with_scattering_by_density_of_states_microvolt_per_K": {"300 K": 2, "600 K": 8, "900 K": 16}, "undoped_seebeck_coefficient_by_axis_microvolt_per_K": {"best conducting": {"300 K": -7, "600 K": -7, "900 K": -7}, "second": {"300 K": 3, "600 K": 16, "900 K": 29}, "third": {"300 K": -7, "600 K": -7, "900 K": -14}}, "undoped_conductivity_over_relaxation_time_1e18_per_ohm_m_s": {"300 K": 22, "600 K": 24, "900 K": 26}, "undoped_conductivity_over_relaxation_time_by_axis_1e18_per_ohm_m_s": {"best conducting": {"300 K": 27, "600 K": 29, "900 K": 31}, "second": {"300 K": 25, "600 K": 27, "900 K": 30}, "third": {"300 K": 14, "600 K": 15, "900 K": 17}}, "undoped_carriers_of_each_sign_per_cm3": {"300 K": 2.9e+20, "600 K": 3.5e+20, "900 K": 4.7e+20}, "fermi_level_above_the_conduction_band_bottom_eV": {"300 K": [0.14, 0.14, 0.16, 0.29], "600 K": [0.14, 0.14, 0.15, 0.27], "900 K": [0.13, 0.13, 0.14, 0.25]}, "conductivity_mass_in_electron_masses": {"300 K": [0.86, 0.86, 0.9, 1.2], "600 K": [0.99, 0.99, 1.0, 1.4], "900 K": [1.2, 1.2, 1.3, 1.6]}, "seebeck_mass_in_electron_masses": {"300 K": [0.99, 0.99, 1.0, 1.1], "600 K": [1.1, 1.1, 1.1, 1.2], "900 K": [1.1, 1.1, 1.2, 1.2]}, "highest_power_factor_over_relaxation_time_1e10_W_per_m_K2_s": {"300 K": 0.74, "600 K": 2.3, "900 K": 2.3}, "doping_at_that_power_factor_per_cm3": {"300 K": 1e+21, "600 K": 1e+21, "900 K": 1e+21}, "seebeck_coefficient_at_that_power_factor_microvolt_per_K": {"300 K": -16, "600 K": -29, "900 K": -28}, "overlap_of_these_bands_eV": 0.38}, "structure": {"cell": {"a": 6.638, "b": 3.928, "c": 7.696, "beta": 90.27}, "sites": [["Zr", "1a", 0, 0, 0], ["Zr", "1a", 0.4949, 0, 0.1341], ["Zr", "1b", 0.5707, 0.5, 0.5114], ["Pd", "1a", 0.4042, 0, 0.7596], ["Pd", "1a", 0.8901, 0, 0.3832], ["Pd", "1b", 0.184, 0.5, 0.2629], ["Pd", "1b", 0.6744, 0.5, 0.8807], ["As", "1a", 0.2868, 0, 0.4479], ["As", "1a", 0.8089, 0, 0.6967], ["As", "1b", 0.2737, 0.5, 0.9394], ["As", "1b", 0.784, 0.5, 0.1957]], "relaxed_in": "r²SCAN", "starting_structure": "a calculated one from the Open Quantum Materials Database"}, "ground_state": {"method": "r²SCAN", "program": "dft", "energy_above_hull_meV_per_atom": 0, "magnetic_order": "none"}, "notes_on_the_results": {"notes": ["The undoped crystal's own electrons and holes change the coefficient by 10 μV/K or more up to 10²¹ per cm³ at 300 K, up to 10²¹ at 600 K and up to 10²¹ at 900 K, and the second set's often at heavier doping and lower temperature too. Those values, of which some even have their sign reversed, hang on the overlap, and on giving electrons and holes the same relaxation time. r²SCAN can close a real gap. HSE06 gives these bands no gap.", "The bands have an overlap of 0.38 eV, against an overlap of 0.37 eV without spin–orbit coupling. A narrow gap or an overlap can change much with the method, and these results with it.", "Within 0.3 eV of their bottom, the conduction bands have minima at a point near k = (0.05, 0, −0.35) (2 valleys). Here k is in the reciprocal axes of the conventional cell. Valleys with a barrier of under 15 meV between them count as one.", "If the real crystal has a gap, even HSE06 may leave it too narrow or closed, since the structure was relaxed without one, which can move the bonds that set it.", "The undoped values hang on the overlap, and the coefficient above all on the assumption that electrons and holes have the same relaxation time. At 300 K the two sets disagree even in its sign, so the bands alone don't settle it.", "The highest power factor is sought among the dopings of 10¹⁷ to 10²¹ per cm³ that give the coefficient the carriers' own sign, and leave the Fermi level within 0.5 eV of the overlap. At 300, 600 and 900 K it is still rising at one of those limits. At 300, 600 and 900 K its coefficient is under 100 μV/K in size, so the carriers' own conduction of heat would leave a poor thermoelectric."]}, "run_times": {"this_property": ["r²SCAN+SOC single point with band energies, 6 runs (11 atoms, 270 k-points): from 62 s (bands at 59 k-points) to 1.9 min (bands at 189 k-points) on 16 vCPUs (AMD EPYC), summing to 9.4 min.", "BoltzTraP2, band interpolation and Boltzmann transport (11 atoms, 22 bands, 738 irreducible k-points): 38 s on 4 vCPUs (AMD EPYC).", "BoltzTraP2, band interpolation and search for valleys (11 atoms, 22 bands, 738 irreducible k-points): 25 s on 4 vCPUs (AMD EPYC).", "Together these used 2.6 vCPU-hours."]}}